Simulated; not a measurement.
{"formula": "MgZr5N6", "space_group": "C2/m", "property": "dilute substitutional solute", "of": {"solute": "La"}, "method": {"name": "r²SCAN supercell, relaxed in a fixed cell and corrected for its strain", "program": "dft", "known_error": "In pure non-magnetic metals, plain r²SCAN missed 22 measured heats of solution by 0.13 eV on average and up to 0.5, 32 changes of volume by 0.6 Å³ and up to 3.8, with transition metals' the worst, and 18 bindings with a vacancy by 0.07 eV and up to 0.2, and all three heats at saturation were 0.3 to 0.7 eV too high; no compound was checked."}, "notes": ["One atom of La took the place of one of Mg or Zr or N in a supercell of 72 atoms that repeats every 9.7 Å, and the atoms were relaxed in the fixed cell. Each of six unlike sites was calculated.", "An element's sites are numbered in the order in which the structure lists them."], "caution": "Some of these results are doubtful; see the notes after them.", "values": {"replaces": "Mg", "heat_of_solution_from_its_element_eV": -0.71, "chemical_potential_of_the_replaced_atom_for_that_heat_from_its_element_eV": -1.76, "heat_of_solution_at_saturation_eV": 1.39, "change_of_volume_Å3_per_solute_atom": 14.4}, "structure": {"cell": {"a": 5.576, "b": 9.67, "c": 5.575, "beta": 109.55}, "sites": [["Mg", "2a", 0, 0, 0], ["Zr", "2d", 0, 0.5, 0.5], ["Zr", "4g", 0, 0.3342, 0], ["Zr", "4h", 0, 0.1628, 0.5], ["N", "4i", 0.2463, 0, 0.7557], ["N", "8j", 0.2479, 0.1648, 0.2499]], "relaxed_in": "r²SCAN", "starting_structure": "a calculated one from the Alexandria database"}, "ground_state": {"method": "r²SCAN", "program": "dft", "energy_above_hull_meV_per_atom": 17, "magnetic_order": "none"}, "notes_on_the_results": {"notes": ["Its heat of solution on Mg is −0.71 eV, counted from double hcp La (space group P6_3/mmc), so dissolving it gives off heat. That is for the growth of the host that favours the solute most, with a chemical potential, counted from the element at 0 K, of −1.76 eV for Mg, in equilibrium with N₂ gas at 1000 K and 1 bar, solid ZrN from our own calculations and solid MgZr₃N₄ from our own calculations. The heat would be −0.51 eV on Zr2, −0.45 eV on Zr1, −0.43 eV on Zr3, 10.60 eV on N2 and 10.71 eV on N1, in the growth that favours each. So those differences needn't be site preferences. The La prefers the site of Mg to that of Zr2 by 0.20 eV where the host is grown poorest in Mg or Zr or N. At saturation the heat on Mg is 1.39 eV, with chemical potentials, counted from the elements at 0 K, of −0.41 eV for La and −0.07 eV for Mg, in equilibrium with solid ZrN from our own calculations, solid MgZr₃N₄ from our own calculations and solid LaZrN₂ from Alexandria. That heat depends on how stable solid ZrN, solid MgZr₃N₄ and solid LaZrN₂ really are, for which only a predicted structure was used. The higher the heat at saturation, the less dissolves.", "With the La on Mg, relaxing moves the nearest atoms: 6 N by 0.18 Å outwards. The La stays on the site, and as nearest neighbours has 6 N at 2.43 Å. By the cell's stress and the host's bulk modulus, each atom of La would swell the crystal by 14.4 Å³, or 122% of a mean atom's volume. For the fixed cell's strain, 0.12 eV has been taken off its energy there. For a large misfit, larger cells changed the heats by up to 0.2 eV in our three tests, and may change them by more. This state has no moments, and no run started with one on the solute.", "On Zr2 the La would change the volume by +12.0 Å³, and has 6 N at 2.43 Å. On Zr1 it would change the volume by +11.2 Å³, and has 6 N at 2.42 to 2.47 Å. On Zr3 it would change the volume by +11.2 Å³, and has 6 N at 2.42 to 2.46 Å. On N2 it would change the volume by +18.0 Å³, ends 0.63 Å off the site, and has 1 Mg at 2.34 Å, 4 Zr at 2.51 to 2.56 Å and 4 N at 2.72 to 2.76 Å.", "No site between the atoms was calculated. Each cell was relaxed again after the La had been pushed 0.3 Å off its place, so that no symmetry could hold it. That gained no more than 0.02 eV. A lower form may still have been missed. Zero-point motion and the entropy of vibrations are left out."]}, "run_times": {"this_property": ["Choice of a supercell: 3 s on 16 vCPUs (Intel Xeon).", "r²SCAN single point, 3 runs (12 atoms, 1,080 k-points): 80 s to 1.8 min each on 4 vCPUs, summing to 4.5 min.", "r²SCAN single point, 12 runs (72 atoms): from 22 s (24 k-points, spin-polarised) to 11 min (180 k-points) on 16 vCPUs, summing to 36 min.", "r²SCAN relaxation in a fixed cell, 18 runs (72 atoms, 24 k-points): from 23 s (6 steps) to 3.2 min (8 steps) on 16 vCPUs, summing to 23 min.", "Together these used 16 vCPU-hours.", "Its runs, timed or not, include those on the perfect crystal, but not any shared ones behind its elements' energies and its competing phases."]}}